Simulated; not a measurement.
{"formula": "C10H20O3S2", "space_group": "P-1", "property": "orbital make-up of the electronic states", "method": {"name": "r²SCAN+rVV10, with Löwdin's projections of the states", "program": "our DFT code", "known_error": "In our tests on 61 crystals, our DFT code and VASP agreed within 0.05 eV on a centre and 1 point on a share nine times in ten, but another choice of orbitals often changes a share by 10 to 60% of itself, and typically moves a centre by 0.1 eV, or by 0.3 for an early metal's d and 0.7 for a metal's p."}, "notes": ["Our DFT code projects the states on free atoms' orbitals, made orthogonal by Löwdin's method, and our own script averages over energy, so counts and shares are approximate.", "A shell's centre is the mean energy of the middle 80% of its filled states, over all its element's atoms, and its marks are the means around their 10% and 90% points. Its count includes its share of the bonds, so a formally empty shell has one too.", "Energies are from the valence-band top, and states are counted down to −12 eV. A shell may have gaps between its marks, so its centre is a mean and needn't be a level. Weight in a distant band can pull a mark far out, and the centre too.", "The shares of the highest filled and the lowest empty state are means over any states that are degenerate with them. Those within 0.3 eV can differ, since a flatter band nearby can outweigh that state.", "The rest of the states lies in shells that aren't named, such as most elements' outer s, or in no orbital, as between the atoms.", "The remaining notes are on the crystal's structure and ground state.", "In a crystal of molecules, the gap in r²SCAN+rVV10 was typically 35 to 45% narrower than by G₀W₀ in our tests."], "caution": "Some of these results are doubtful; see the notes after them.", "values": {"filled_shells": {"C 2p": {"electrons_per_atom": 2.9, "centre_eV": -5.67, "lower_mark_eV": -9.1, "upper_mark_eV": -2.9}, "H 1s": {"electrons_per_atom": 0.7, "centre_eV": -5.67, "lower_mark_eV": -10.3, "upper_mark_eV": -2.0}, "O 2p": {"electrons_per_atom": 4.4, "centre_eV": -4.02, "lower_mark_eV": -8.7, "upper_mark_eV": -1.0}, "S 3p": {"electrons_per_atom": 4.0, "centre_eV": -2.25, "lower_mark_eV": -6.2, "upper_mark_eV": -0.2}}, "shares_within_0.3_eV_of_the_valence_band_top_percent": {"S 3p": 79, "C 2p": 8, "O 2p": 5, "H 1s": 5, "the rest": 3}, "shares_within_0.3_eV_of_the_conduction_band_bottom_percent": {"S 3p": 34, "C 2p": 19, "H 1s": 11, "O 2p": 1, "the rest": 35}, "shares_of_the_highest_filled_state_percent": {"S 3p": 76, "C 2p": 9, "O 2p": 8, "H 1s": 5, "the rest": 3}, "shares_of_the_lowest_empty_state_percent": {"S 3p": 33, "C 2p": 20, "H 1s": 13, "the rest": 35}}, "structure": {"cell": {"a": 7.058, "b": 9.023, "c": 9.894, "alpha": 80.3, "beta": 86.04, "gamma": 74.28}, "sites": [["C", "2i", 0.0233, 0.1541, 0.3075], ["C", "2i", 0.0408, 0.142, 0.1554], ["C", "2i", 0.0731, 0.7123, 0.3259], ["C", "2i", 0.1983, 0.5711, 0.4121], ["C", "2i", 0.2227, 0.5933, 0.9907], ["C", "2i", 0.2241, 0.1868, 0.7887], ["C", "2i", 0.2766, 0.4951, 0.8771], ["C", "2i", 0.3899, 0.3171, 0.4025], ["C", "2i", 0.3931, 0.2305, 0.8425], ["C", "2i", 0.4138, 0.1757, 0.3338], ["H", "2i", 0.0199, 0.7251, 0.6746], ["H", "2i", 0.0428, 0.8111, 0.3831], ["H", "2i", 0.0854, 0.904, 0.6413], ["H", "2i", 0.1042, 0.0207, 0.1412], ["H", "2i", 0.0892, 0.5776, 0.0472], ["H", "2i", 0.1357, 0.2109, 0.1002], ["H", "2i", 0.1294, 0.5464, 0.5133], ["H", "2i", 0.1519, 0.7425, 0.2298], ["H", "2i", 0.1349, 0.1461, 0.8752], ["H", "2i", 0.1531, 0.516, 0.809], ["H", "2i", 0.2823, 0.0905, 0.7296], ["H", "2i", 0.3386, 0.5964, 0.4278], ["H", "2i", 0.341, 0.5599, 0.0642], ["H", "2i", 0.3629, 0.2894, 0.5133], ["H", "2i", 0.401, 0.5241, 0.8152], ["H", "2i", 0.4045, 0.2091, 0.2226], ["H", "2i", 0.4774, 0.2796, 0.7573], ["H", "2i", 0.4392, 0.9008, 0.6452], ["H", "2i", 0.4923, 0.1248, 0.8958], ["H", "2i", 0.4724, 0.646, 0.6131], ["O", "2i", 0.1052, 0.3171, 0.7046], ["O", "2i", 0.2329, 0.4402, 0.3431], ["O", "2i", 0.3326, 0.3356, 0.9391], ["S", "2i", 0.1945, 0.7985, 0.9297], ["S", "2i", 0.2505, 0.0533, 0.3962]], "relaxed_in": "r²SCAN+rVV10", "starting_structure": "a measured one from the Crystallography Open Database"}, "ground_state": {"method": "r²SCAN+rVV10", "program": "our DFT code", "energy_above_hull_meV_per_atom": 162, "magnetic_order": "none"}, "notes_on_the_results": {"notes": ["What a shell has below the lowest energy that is counted, as in the 2s bands of N, O and F, is left out, so its count can be short. That limit may run through a band here, so the marks and centres of H 1s may depend on it."]}, "run_times": {"this_property": ["Our DFT code, r²SCAN+rVV10 single point with density of states (70 atoms, 36 k-points, 336-point k-mesh for the density of states): 2.1 min on 16 vCPUs (AMD EPYC)."]}}